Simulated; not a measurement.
{"material": "amorphous SiO₂/largely crystalline HfO₂ with an oxide layer of 50% Mg and 50% Rb", "family": "dipole layers between amorphous silica and largely crystalline hafnia", "design": {"dopant": "Rb", "codopant": "Mg", "share": 50}, "added_cations_1e14_per_cm2": {"Mg": 3.63, "Rb": 3.63}, "method": "Learned potentials made this structure. NEP89 quenched the two films, and PET-MAD relaxed them, and then, with every mass set to 25 u, melted the middle of the stack at 5000 K, held it at 3200 K for 4.5 ps, cooled it to 1400 K in 9 ps and then to 100 K, and relaxed it. r²SCAN at 500 eV (PAW, Γ point, dipole correction) then relaxed it for up to 12 steps, towards 0.12 eV/Å. Atoms tagged 0 stayed where the potentials put them, and those tagged 2 moved as one body. The undoped stacks' and crystalline oxides' values were calculated beforehand in the DFT code, with the same PAW files. A threshold shift is the vacuum step of a blank, which is the same stack with a layer of HfO₂, less this stack's.", "check_against_measurements": "This method missed its check: for six elements, differences between mean shifts were 0.32 V off, where 0.25 was allowed and predicting no change gives 0.44. That supports a large change's direction, and not its size. The other quantities are unchecked. No measured shift was compared for Rb.", "limits": "There is no silicon channel, gate metal or fixed charge, and the layer was put at the interface by hand. The potentials have no explicit long-range electrostatics. PET-MAD's energies favour large dipoles more than r²SCAN's do, so it probably exaggerates differences between layers. The slab's free faces can set its gap. The melt's height is fixed by an assumed volume for each oxide, which the added thickness mostly repeats.", "note": "This is one small glass. Its step scatters from glass to glass by 0.6 to 1.2 V, depending on the layer, so only the mean of many is a prediction. A state's shares are as the DFT code divides it among the atoms, and another division would give other shares.", "zero_of_the_shifts": "The blank only adds HfO₂ to HfO₂, which should shift nothing, yet its vacuum step lies 0.26 ± 0.05 V from that of the stack with no layer, for an unknown cause. So the zero of these shifts is unsure by about that much, and those from the blank were mostly more negative than the measured ones.", "threshold_shift_of_all_cells_V": {"mean": -1.329, "standard_error": 0.092, "cells": 126, "mean_from_the_stack_with_no_layer": -1.071}, "r2SCAN": {"vacuum_step_hafnia_less_silica_eV": 0.611, "slab_gap_eV": 3.294, "highest_filled_state_shares": {"O": 0.93, "Si": 0.0, "Hf": 0.04, "Mg": 0.02, "Rb": 0.0}, "lowest_empty_state_shares": {"O": 0.66, "Si": 0.29, "Hf": 0.0, "Mg": 0.0, "Rb": 0.04}, "threshold_shift_V": -2.196, "largest_force_left_eV_per_angstrom": 0.22, "dopants": {"Mg": {"effective_coordination_number": 3.59, "oxygen_bond_angstrom": 1.963, "share_of_its_oxygens_on_Si": 0.5, "share_of_its_oxygens_on_Hf": 0.5}, "Rb": {"effective_coordination_number": 6.12, "oxygen_bond_angstrom": 2.95, "share_of_its_oxygens_on_Si": 0.86, "share_of_its_oxygens_on_Hf": 0.25}}, "Si_O_Si_bridges": 42, "oxygens_on_one_Si": 12, "O_O_bonds": 0}, "structure_from_the_learned_potentials": {"cell_angstrom": [10.5, 10.5, 29.0], "elements": "O O Si O O O O Si O O O Si O O O Si O Si Si O O O O O O O Si O Si Si O O O Si O O Si O Si O Si O O O O Si O O Si O Si O O O O Si O O Si O O Si Si O O Si Si O Si Si O O O Hf O Hf O Hf Hf Hf Hf Hf O O O O O Hf O O O O O O O Hf O Hf O Hf O Hf O O Hf O Hf O Hf O O O Hf O O O O Hf O O O O O Hf O Hf Hf O O O Hf O Hf O O O O Hf O Hf O O O O Mg O O Rb Rb Mg O O Rb O Mg O Mg Rb", "tags": "01110110011110011111010011011001010100000110011000001100011110110000110111122212122222121112121122212221112212111122212212121121121111112222212111111111111111", "positions_angstrom": [[8.967, 6.445, 8.391], [2.041, 0.629, 15.577], [1.741, 3.864, 12.105], [4.994, 6.939, 9.832], [9.405, 0.626, 8.278], [9.005, 6.779, 12.405], [9.294, 4.914, 10.54], [9.169, 3.607, 6.522], [5.308, 5.463, 5.564], [5.636, 3.592, 13.429], [7.853, 9.209, 12.449], [7.739, 7.677, 13.018], [3.266, 0.67, 11.426], [7.286, 8.563, 8.155], [1.901, 3.538, 7.804], [2.067, 10.05, 11.143], [8.434, 0.405, 10.573], [2.046, 4.32, 9.206], [9.714, 10.438, 9.741], [2.688, 9.381, 9.744], [4.008, 9.13, 7.644], [3.608, 4.75, 9.332], [6.119, 5.39, 7.996], [0.86, 5.498, 9.065], [1.848, 9.069, 12.323], [8.258, 1.239, 13.038], [3.455, 10.267, 8.64], [8.87, 4.206, 13.118], [2.101, 9.654, 16.287], [6.698, 5.622, 6.444], [3.082, 10.198, 5.482], [0.618, 0.209, 10.5], [2.336, 0.606, 7.816], [1.987, 2.128, 16.282], [7.866, 4.524, 6.097], [1.111, 2.669, 12.933], [9.377, 0.523, 6.651], [7.292, 7.122, 6.089], [1.704, 3.716, 6.202], [3.676, 7.601, 5.349], [1.979, 0.696, 6.221], [3.487, 8.872, 16.121], [6.245, 7.204, 12.444], [3.804, 6.419, 7.528], [4.608, 0.813, 9.162], [4.917, 3.914, 12.071], [5.995, 0.418, 11.573], [8.884, 2.026, 6.198], [8.414, 7.812, 9.066], [9.402, 3.874, 8.108], [4.685, 5.792, 8.72], [0.396, 0.261, 6.073], [1.672, 3.464, 10.49], [3.309, 4.357, 12.344], [2.661, 4.949, 5.639], [9.754, 5.168, 9.012], [0.123, 4.007, 5.84], [0.737, 5.196, 12.289], [7.597, 0.247, 11.97], [5.816, 5.021, 11.193], [7.516, 7.192, 10.271], [7.172, 8.71, 6.521], [9.587, 5.282, 12.138], [4.866, 2.699, 10.986], [8.358, 9.813, 6.152], [4.127, 9.036, 6.028], [3.829, 6.07, 5.946], [2.122, 2.226, 5.645], [6.155, 6.586, 10.942], [4.713, 1.125, 10.818], [5.762, 9.239, 5.855], [9.634, 8.794, 9.444], [8.786, 2.124, 18.26], [7.309, 3.617, 17.474], [0.372, 1.854, 19.794], [3.815, 9.512, 22.117], [0.313, 5.63, 23.597], [2.062, 1.675, 23.22], [3.868, 8.412, 18.219], [7.31, 4.268, 22.127], [5.642, 5.94, 19.476], [2.063, 6.927, 23.225], [9.053, 5.678, 21.645], [7.315, 8.075, 23.651], [9.051, 0.427, 21.634], [0.313, 8.073, 23.647], [3.721, 9.76, 19.983], [0.312, 4.264, 22.122], [7.366, 9.72, 16.422], [1.977, 1.919, 17.939], [3.724, 1.841, 19.71], [5.566, 8.397, 21.836], [5.428, 4.657, 17.906], [2.062, 5.677, 21.641], [0.752, 8.79, 16.127], [0.252, 8.432, 18.163], [7.31, 2.822, 23.649], [7.312, 9.513, 22.117], [9.059, 3.151, 21.833], [8.956, 5.937, 19.508], [9.062, 8.397, 21.833], [0.312, 9.512, 22.118], [7.307, 0.38, 23.591], [0.255, 4.532, 20.006], [7.175, 8.785, 18.06], [2.069, 9.867, 17.956], [9.058, 1.677, 23.219], [5.561, 3.151, 21.835], [2.061, 0.648, 19.563], [5.564, 5.679, 21.643], [0.367, 9.74, 19.97], [5.319, 9.909, 18.069], [0.232, 3.329, 18.293], [7.531, 2.387, 15.885], [3.814, 0.378, 23.59], [2.064, 3.148, 21.83], [0.313, 2.821, 23.642], [9.259, 0.646, 19.563], [5.56, 0.428, 21.631], [3.813, 8.072, 23.647], [5.818, 2.202, 18.281], [2.063, 8.398, 21.833], [7.31, 4.55, 19.898], [5.564, 6.926, 23.23], [7.323, 4.93, 15.973], [3.899, 3.345, 18.238], [5.56, 1.673, 23.22], [7.33, 7.153, 19.716], [3.838, 4.523, 19.989], [0.304, 0.38, 23.59], [5.404, 0.698, 19.521], [0.2, 7.021, 19.654], [2.053, 5.915, 19.512], [3.406, 2.894, 16.203], [2.059, 7.332, 18.027], [2.027, 4.464, 18.125], [7.309, 5.631, 23.607], [9.061, 6.928, 23.229], [3.809, 2.82, 23.649], [3.813, 4.264, 22.124], [2.06, 0.425, 21.637], [5.632, 7.411, 17.843], [3.812, 5.63, 23.599], [3.878, 7.01, 19.715], [7.264, 3.757, 14.411], [7.892, 7.599, 14.568], [7.332, 10.163, 19.785], [1.234, 7.887, 7.722], [3.324, 6.996, 13.918], [8.242, 6.546, 16.064], [9.425, 10.055, 17.928], [0.526, 2.818, 16.187], [5.246, 0.744, 15.099], [9.175, 4.665, 17.903], [9.739, 2.474, 13.192], [8.938, 7.43, 17.706], [8.383, 0.826, 16.636], [10.248, 9.526, 13.816]]}, "structure_after_r2SCAN": {"cell_angstrom": [10.5, 10.5, 29.0], "elements": "O O Si O O O O Si O O O Si O O O Si O Si Si O O O O O O O Si O Si Si O O O Si O O Si O Si O Si O O O O Si O O Si O Si O O O O Si O O Si O O Si Si O O Si Si O Si Si O O O Hf O Hf O Hf Hf Hf Hf Hf O O O O O Hf O O O O O O O Hf O Hf O Hf O Hf O O Hf O Hf O Hf O O O Hf O O O O Hf O O O O O Hf O Hf Hf O O O Hf O Hf O O O O Hf O Hf O O O O Mg O O Rb Rb Mg O O Rb O Mg O Mg Rb", "tags": "01110110011110011111010011011001010100000110011000001100011110110000110111122212122222121112121122212221112212111122212212121121121111112222212111111111111111", "positions_angstrom": [[8.967, 6.445, 8.391], [1.352, 0.88, 15.278], [1.623, 3.954, 12.081], [4.959, 6.988, 9.792], [9.405, 0.626, 8.278], [8.932, 6.884, 12.325], [9.225, 4.937, 10.515], [9.169, 3.607, 6.522], [5.308, 5.463, 5.564], [5.405, 3.541, 13.276], [7.705, 9.298, 12.402], [7.667, 7.769, 12.986], [3.295, 0.685, 11.427], [7.286, 8.563, 8.155], [1.901, 3.538, 7.804], [2.123, 10.047, 11.133], [8.52, 0.51, 10.669], [2.032, 4.317, 9.211], [9.72, 10.474, 9.767], [2.72, 9.372, 9.741], [4.008, 9.13, 7.644], [3.586, 4.768, 9.322], [6.119, 5.39, 7.996], [0.86, 5.498, 9.065], [1.969, 9.038, 12.291], [8.274, 1.294, 13.188], [3.455, 10.267, 8.64], [8.701, 4.336, 13.102], [1.39, 9.944, 16.051], [6.698, 5.622, 6.444], [3.082, 10.198, 5.482], [0.66, 0.172, 10.489], [2.336, 0.606, 7.816], [1.178, 2.387, 15.94], [7.866, 4.524, 6.097], [1.053, 2.786, 12.971], [9.377, 0.523, 6.651], [7.292, 7.122, 6.089], [1.704, 3.716, 6.202], [3.676, 7.601, 5.349], [1.979, 0.696, 6.221], [2.763, 9.144, 15.892], [6.189, 7.24, 12.413], [3.804, 6.419, 7.528], [4.608, 0.813, 9.162], [4.744, 3.988, 11.934], [6.036, 0.66, 11.56], [8.884, 2.026, 6.198], [8.414, 7.812, 9.066], [9.402, 3.874, 8.108], [4.685, 5.792, 8.72], [0.396, 0.261, 6.073], [1.594, 3.472, 10.48], [3.184, 4.508, 12.225], [2.661, 4.949, 5.639], [9.754, 5.168, 9.012], [0.123, 4.007, 5.84], [0.612, 5.272, 12.248], [7.606, 0.391, 12.04], [5.74, 5.068, 11.134], [7.476, 7.195, 10.236], [7.172, 8.71, 6.521], [9.468, 5.354, 12.109], [4.685, 2.8, 10.824], [8.358, 9.813, 6.152], [4.127, 9.036, 6.028], [3.829, 6.07, 5.946], [2.122, 2.226, 5.645], [6.109, 6.633, 10.911], [4.704, 1.21, 10.785], [5.762, 9.239, 5.855], [9.595, 8.822, 9.481], [8.094, 2.612, 18.077], [6.595, 3.943, 17.215], [-0.385, 2.265, 19.631], [3.057, 9.92, 21.832], [-0.445, 6.039, 23.312], [1.304, 2.084, 22.936], [3.12, 8.804, 18.001], [6.552, 4.676, 21.842], [4.898, 6.338, 19.197], [1.305, 7.336, 22.94], [8.295, 6.087, 21.361], [6.557, 8.484, 23.367], [8.293, 0.836, 21.349], [-0.445, 8.482, 23.363], [2.978, 10.178, 19.714], [-0.446, 4.673, 21.838], [6.602, 9.986, 16.063], [0.844, 2.189, 17.553], [2.907, 2.222, 19.248], [4.808, 8.806, 21.552], [4.695, 5.066, 17.592], [1.304, 6.086, 21.357], [0.006, 9.141, 15.932], [-0.496, 8.833, 17.941], [6.552, 3.231, 23.365], [6.554, 9.922, 21.833], [8.301, 3.56, 21.549], [8.207, 6.373, 19.25], [8.304, 8.806, 21.548], [-0.447, 9.921, 21.834], [6.549, 0.789, 23.307], [-0.519, 4.921, 19.724], [6.416, 9.147, 17.739], [1.396, 10.233, 17.7], [8.3, 2.086, 22.935], [4.803, 3.56, 21.551], [1.261, 1.055, 19.27], [4.806, 6.088, 21.359], [-0.402, 10.146, 19.675], [4.576, 10.295, 17.772], [-0.543, 3.714, 18.109], [6.928, 2.652, 15.713], [3.056, 0.786, 23.306], [1.306, 3.557, 21.546], [-0.445, 3.23, 23.358], [8.486, 1.06, 19.271], [4.802, 0.837, 21.347], [3.055, 8.481, 23.363], [5.1, 2.608, 18.031], [1.305, 8.807, 21.548], [6.587, 4.953, 19.574], [4.806, 7.335, 22.945], [6.643, 5.216, 15.685], [3.203, 3.777, 17.924], [4.802, 2.082, 22.936], [6.56, 7.56, 19.47], [3.098, 4.912, 19.693], [-0.454, 0.789, 23.305], [4.639, 1.074, 19.222], [-0.526, 7.413, 19.435], [1.314, 6.289, 19.237], [2.618, 3.128, 16.026], [1.306, 7.704, 17.794], [1.275, 4.794, 17.849], [6.551, 6.04, 23.323], [8.303, 7.337, 22.944], [3.051, 3.229, 23.365], [3.055, 4.673, 21.839], [1.302, 0.834, 21.353], [4.866, 7.784, 17.589], [3.054, 6.039, 23.314], [3.128, 7.397, 19.475], [6.972, 3.952, 14.222], [7.882, 7.684, 14.524], [6.58, 10.573, 19.469], [1.253, 7.903, 7.824], [3.472, 7.202, 13.946], [7.957, 6.546, 16.013], [8.691, 10.486, 17.622], [-0.249, 3.04, 15.531], [4.503, 1.105, 14.824], [8.5, 5.152, 17.546], [9.712, 2.703, 13.62], [8.214, 7.829, 17.538], [7.786, 0.994, 16.119], [10.226, 9.496, 13.392]]}, "run_times": ["melt and quench of 2 cells with the learned potential PET-MAD, 64 runs (158 atoms): 4,064 to 5,571 s each on 4 vCPUs (AMD EPYC).", "r²SCAN relaxation, 126 runs (158 atoms): 115 to 1,168 s each on 16 vCPUs (AMD EPYC, Intel Xeon).", "HSE06 single point, 4 runs (158 atoms): 514 to 966 s each on 16 vCPUs (AMD EPYC, Intel Xeon)."]}